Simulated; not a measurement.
{"film": "Ir", "face": "Ir(100)", "precursor": "Ir(MeCp)(cod)", "co_reactants": ["O3", "H2"], "abbreviations": {"MeCpH": "1-methylcyclopentadiene, C6H8", "MeCp": "methylcyclopentadienyl, C6H7", "cod": "1,5-cyclooctadiene, C8H12"}, "about": "A calculated cycle of thermal atomic layer deposition (ALD), in growth on one face of the film itself, so it says nothing of nucleation on another material. Its values are calculated, and use a measurement only where they say so. The precursor and the process may never have been tried, and volatility wasn't calculated. * marks an adsorbed species, (g) a gas and (s) a solid. Formulas show which atoms are joined, and no multiple bonds.", "caveat": "In rev-vdW-DF2's tests of this slab with Cl, CO and an adatom, a finer k-mesh than the energies' moved an energy of adsorption by up to 0.009 eV (0.5%), a wider cell (where the site was the same) by 0.02 eV (0.9%), and more held layers by 0.06 eV (3.3%), where the percentages are of those energies' mean size. This face is as it was cut. A real clean Ir(100) takes on a denser, nearly hexagonal top layer, which many adsorbates undo, and which wasn't calculated.", "series": ["Thermal ALD on Ir(100) with O3 and then H2, in which the metal's precursor changes", "Thermal ALD on Ir(100) from Ir(MeCp)(cod), in which the co-reactant changes", "Thermal ALD from Ir(MeCp)(cod) and O3 and then H2, in which the film or its face changes"], "conditions": "Ir(MeCp)(cod) at 10 Pa for 2 s, then O3 at 100 Pa for 10 s, then H2 at 100 Pa for 10 s, each followed by 5 s in vacuum.", "method": {"slab": "The slab was cut from the crystal at rev-vdW-DF2's lattice (a = 3.859 Å), and is 7.7 Å thick, with its lowest 60% of atoms held. In rev-vdW-DF2 its surface energy is 22% above that of the lowest face that was tried, (111).", "dft": "Plane-wave PAW DFT in our DFT code. Each adsorbed fragment and each step was calculated alone on a slab about 11 to 14 Å wide. Learned potentials proposed poses and paths, and rev-vdW-DF2 gave the structures and the adsorbates' harmonic vibrations. r²SCAN+rVV10, optB88-vdW and RPBE are single points on those. optB88-vdW is close kin to rev-vdW-DF2, so their agreement shows little. RPBE has no dispersion, and can leave a molecule unbound on those structures, which acts as a false barrier to its landing, so its kinetics means little for bulky precursors.", "network": "The steps were listed by rule: the loss of each ligand, the scissions of small fragments, chosen transfers of H and of ligands, and the ways to volatile products. A step outside that list may be faster. A metal complex or silane that any of our cycles doses is taken only in the pose in which it lands, even where a step makes it on the face. Some have a form that is lower by 0.2 to about 2 eV, so such a step can be far too slow. A larger ligand breaks down only by the one or two routes that a rough search with the learned potential PET-MAD found easiest, and takes H in one order. That choice matters: for one Ru precursor, adding other cycles' carbon fragments cut the growth 7 to 600 times, and the precursor's own deposition thousands of times.", "rates": "Harmonic transition-state theory, on the adsorbates' own modes less a saddle's lowest, with those under 50 cm⁻¹ raised to that, and ideal gases with their full entropy. There's no tunnelling, and equivalent paths count once. Diffusion and a molecule's landing in its adsorbed state are assumed to have no barrier. An atom joins or leaves a solid, with no barrier, as a bare adatom. On a flat face a lone one usually lies well above the solid, so the last ligand may leave more easily at a real step or island. A metal atom can also do so with one of the face's O, as at a kink, and in a further run with one halogen. Either can give etching, which may or may not be real. Where DFT's layers of a compound film's own elements, or of Al or Zn, gather into islands, atoms also pass straight between those and the solids, which can speed etching as well as growth, though a step's values are a lone adatom's. Other atoms first have to leave theirs.", "simulation": "Our own mean-field rate equations, with 15 sites a nm² and nothing fitted to measurements, ran from the clean face for up to 100 cycles. Residues can go on building up for thousands, so even a growth that isn't marked as still changing may later fall, or stop. By-products never return, one with a metal, Si or B but no C or H leaves no faster than its vapour pressure in that functional allows (where it isn't also a reactant, and the calculated solids and 100 Pa of O2 can make it up; RPBE's is often many powers of ten above the others', and can give false etching), and the face keeps its structure. In a cycle, residues stay on top and block the face, and a solid that their chemical potentials favour is only noted. The precursor was also run by itself, on the steps that all its cycles on this face share, and once more with its metal's carbides, nitrides, oxides and phosphides free to grow and one atomic layer of the film within reach. Any carbon of its own can also become graphite, with no barrier, in a third such run, and in no other. In those three its own O, and its N except on a nitride, are crowded as its other fragments are. No other solid has a surface of its own, so the model can miss the growth of an oxide that ends a real window. The cycles ended sooner only where they repeated exactly, or were very slow to integrate. Any others are marked as still changing if their deposit varied by over 5% plus 0.005 atoms a nm² in the last 30, unless they swing. A swing's mean can depend on the time steps. Bare foreign adatoms that are under 1e-20 a site name no solid, unless the face also holds islands of them, or bare carbon chains.", "crowding": "A fragment's binding weakens as in DFT's layers of it, or of one with the same two or more atoms other than H, and steeply beyond the densest, which a small cell can make too sharp for a large ligand. Any other, and NH3, is raised by the layer's spreading pressure times its van der Waals footprint, and if it's volatile by at most its binding. Any attraction in DFT's layers is left out, unless single atoms gather into islands. A gas with a calculated vapour pressure counts as volatile above 1e-4 Pa, a sharp switch that can itself start or stop the growth. Only this cycle's own layers lend their curves, so another cycle on this face may crowd the same fragment differently. A molecule that may lie on top of the layer takes almost no room, so one that evaporates slowly can pile up past a layer. A metal complex's saddle is raised as its reactants are, and any other by the mean of its two sides. There are no hydrogen bonds between unlike species, so NH3 and H2O are hindered too much. In 5678 of our rev-vdW-DF2 calculations of a fragment or a saddle in a layer of another, made after this rule was chosen, the mean rise was 0.52 eV, and 0.80 eV by this rule, whose mean error was 0.50 eV (77% of the rises' mean size). 40% of those layers were of O, CO, Cl or F, and 75% on pure metals. A full layer can jam, since a step's products need their whole size in it, which can give a false lack of growth. Growth can be very sensitive to those sizes: making one residue 7% smaller cut one cycle's a hundredfold, and giving fragments that differ only in H their own sizes, in place of one, moved some onsets by over 200 K, in several functionals alike. The model also assumes that H crowds only H, that bare metal atoms crowd only each other, that a co-reactant's own O, N, halogen, Si, B, Al or Zn species crowd only each other (but for O beside a halide or oxide precursor), and that all the rest crowd each other. In DFT's layers those groups do crowd each other. The assumption stands in for a real layer's defects and for reactions on top of it, so the groups' amounts can add up to more than a real face holds. One further run has a single group. Where a layer was calculated in two cells, and its lone fragment binds more strongly in the wider one than in the narrower, that gain is left out, as is any smaller repulsion."}, "checks_against_measurements": ["This model missed our pass mark against published processes (70% of each outcome right, and temperatures within 50 K, better than guessing their median and 75% in order). So did an earlier version, whose cases guided its changes. It ran at its own doses, on flat faces, and is fitted to no case, but wasn't built blind to any. Growth counted, self-limited or not, at any temperature that the paper tried, unless one foreign solid stayed favoured. The figures are rev-vdW-DF2's. Its new cases are too few for a pass. Of 6 processes that grew the metal, it grew it in 3, but all of those are just old cases with one more dose. In 6 that grew an oxide or a nitride, it grew no metal, but nothing else either. For 7 precursors, its temperatures of decomposition were a mean 219 K from the published ones (42% of the absolute temperature; +162 K with its sign), or 120 K (23%; +40 K) if their carbon can become graphite, against 85 K for guessing their median. Many of the published ones are only upper bounds, and one is disputed. On the old cases, which are no test of the changes, it grew the metal in 19 of the 24 that did (RPBE in 4, and rev-vdW-DF2 in 2 if every adsorbate crowds every other), and wrongly in 3 of the 11 that didn't. It was off by 78 K (16%; +58 K) in 18 lowest reported temperatures of growth, against 47 K for guessing, and by 267 K (50%; +255 K) in 8 of decomposition, or 126 K (24%; +37 K) with graphite, against 86 K. Temperatures outside 50 to 650 °C count as those ends, and without graphite 9 of the 15 precursors didn't decompose below 650 °C. Most of the processes that grew the metal burn the ligands of Ru, Rh or Ir, and none confirms the model's growth from a chloride, or of a silicide or an aluminide.", "The model also missed our pass mark on published processes for Co, Cu, Ni, Pt, W and four nitrides, with no silicide or aluminide among them. They were listed beforehand, but the model was then changed after runs on closely related cycles, and a few weren't calculated. In rev-vdW-DF2 it grew the metal in 13 of 15 that did (7 if every adsorbate crowds every other, and 4 in RPBE), though two of those were only a Cu precursor's own decomposition. The count stayed at 13 until more of nitrogen's steps were added, which made it 14, but that came after these results had been seen, so the gain is no test. It grew the metal in just 2 of 12 more that had been set aside as poorer tests. It grew a conducting nitride in 2 of 10 that did, and only from 450 °C. Of 28 that gave an oxide, another nitride or nothing, it wrongly grew the conductor in 11 (4 with that crowding), and nothing in 14. With O₂ or O₃ as the only co-reactant, all 12 processes of Co, Cu, Ni and W really gave oxides, but it gave the metal in 7. It was off by a mean 122 K (23% of the absolute temperature; +89 K with its sign) in 11 lowest reported temperatures of growth, most of all on the nitrides, against 79 K for guessing their median. In 11 temperatures of decomposition, many only bounds and none on Cu or Ni, it was off by 264 K (51%; +264 K), or 135 K (26%; +84 K) with graphite, against 66 K. Those figures count as 650 °C the 2 that didn't grow below that, and the 7 that didn't decompose (1 with graphite).", "Against the tabulated enthalpies of 26 whole reactions of 12 precursors (halides, carbonyls and RuO₄), for each molecule of precursor, the mean absolute error was 1.57 eV (47% of the mean size) in rev-vdW-DF2, 1.59 (47%) in r²SCAN+rVV10, 1.94 (57%) in optB88-vdW and 1.76 (52%) in RPBE. Every one was too far uphill in every method, so the methods' spread doesn't show this error. VASP repeated three of them in all but RPBE, and was a further 0.05 to 0.36 eV uphill (2% to 13% of the error). In rev-vdW-DF2, 93 differences between them of over 0.3 eV (5.1 on average) were 15% off, and 95% had the right sign. So rev-vdW-DF2 missed our pass mark (0.5 eV and 15%). For 3 that burn two precursors' ligands, the mean absolute error was 5.53 eV (8.9% of the mean size) in rev-vdW-DF2, 4.46 (7.1%) in r²SCAN+rVV10, 5.67 (9.1%) in optB88-vdW and 4.88 (7.8%) in RPBE. So rev-vdW-DF2 missed our pass mark (the same).", "Against 15 barriers of small molecules on Ru, Rh, Ir and NiAl, derived from measurements (three are those of functionals that match molecular beams, one of them RPBE), the mean absolute error was 0.41 eV (46% of the mean size) in rev-vdW-DF2, 0.50 (55%) in r²SCAN+rVV10, 0.35 (39%) in optB88-vdW and 0.16 (18%) in RPBE. On average rev-vdW-DF2 put the 7 from the gas 0.56 eV (77%) too low, the 5 splittings on the surface 0.29 eV (31%) too low and the 3 recombinations 0.28 eV (22%) too high. In rev-vdW-DF2, 29 differences between them of over 0.2 eV (0.87 on average) were 58% off, and 86% had the right sign. So rev-vdW-DF2 missed our pass mark (0.2 eV and 25%, with differences under 50% off and 85% right in sign). RPBE met it. Trends between faces are barely tested. No measured case had a halogen, a precursor or a large ligand, or was on Mo or a silicide.", "Against 9 binding energies of H, O and small molecules on Ru, Rh and Ir, derived from measurements, the mean absolute error was 0.33 eV (29% of the mean size) in rev-vdW-DF2, 0.49 (43%) in r²SCAN+rVV10, 0.33 (29%) in optB88-vdW and 0.29 (25%) in RPBE. In rev-vdW-DF2, all of them were too strong. RPBE's error is mostly that of NH₃ and two alkanes, which it binds too weakly or not at all. In rev-vdW-DF2, 7 differences between them of over 0.2 eV (0.61 on average) were 25% off, and 100% had the right sign. So rev-vdW-DF2 missed our pass mark (0.2 eV and 25%, with differences under 50% off and 85% right in sign). Trends between faces are barely tested. No measured case had a halogen, a precursor or a large ligand, or was on Mo or a compound."], "this_network": {"fragments": 169, "steps": {"with a saddle": 274, "with no saddle on their lowest proposed path": 4, "with an estimated top": 8, "dropped, since a fragment of theirs falls apart by itself": 2, "left out for want of a value": 1}, "layers": 13, "left_out": ["C2H5* → CH3* + CH2*"]}, "how_steps_are_given": "Each functional's list is the reaction energy and the barrier (electronic, in eV), and log10 of the rate constant per second at 200, 300 and 400 °C. All are for the bare face, and count from reactants that lie apart, so crowding changes them. A rate is the constant times each reactant's coverage, and a landing's is for one site at its dose's pressure. The bonds and the prefactor are rev-vdW-DF2's, and the prefactor goes with the electronic barrier at 300 °C. The lists of fastest steps rank only scissions, chosen transfers and desorption, and not additions or most other reverse steps, which may be faster.", "cycle": {"simulation": "rev-vdW-DF2's at 275 °C", "outcome": "self-limited growth", "its last cycle's balance for each Ir atom, to two figures, without traces but with side reactions, which an endless supply of gas can make huge": "Ir(MeCp)(cod)(g) + 1.1e+07 O3(g) + 2.4 H2(g) → Ir(s) + 14 CO2(g) + 1.6e+07 O2(g) + 12 H2O(g)", "route": "One closed route along that cycle's net flows, for one unit of Ir. Others run beside it, so its net reaction needn't be the balance. On balance this route takes up no H2.", "net": {"reaction": "Ir(MeCp)(cod)(g) + 75/2 O3(g) → Ir(s) + 14 CO2(g) + 75/2 O2(g) + 19/2 H2O(g)", "electronic energy, and free energy at 200, 300 and 400 °C with each gas at 1 bar, in eV": {"rev-vdW-DF2": [-127.19, -142.39, -145.69, -148.91], "r²SCAN+rVV10": [-144.88, -160.08, -163.38, -166.6], "optB88-vdW": [-129.15, -144.35, -147.65, -150.87], "RPBE": [-132.62, -147.82, -151.12, -154.34]}, "agreement": "The functionals agree on the sign at 300 °C, where they differ by up to 17.69 eV, or 12% of its mean size.", "by_other_methods": {"about": "Enthalpy at 298 K, partly from measurement. The gases and the solid's free atoms are in each method, in Gaussians, with rev-vdW-DF2's vibrations. The atoms condense by their elements' measured enthalpies of sublimation (CRC Handbook, 2000), and a compound forms from its elements in rev-vdW-DF2. It has no spin–orbit coupling, whose lowering of a heavy atom would put deposition further downhill. No rate or simulation uses it. Against the tabulated enthalpies of 12 reductions of gaseous halides and oxides by H₂, the mean absolute error was 0.46 eV (20% of the mean size) in ωB97M-V, 0.55 (23%) in ωB97M(2) and 0.35 (15%) in CCSD(T). So ωB97M-V missed our pass mark (0.5 eV and 15%). On the 26 reactions by which the slabs' methods were checked, the mean absolute error was 0.72 eV (21% of the mean size) in ωB97M-V, 0.85 (25%) in ωB97M(2) and 0.32 (9.4%) in CCSD(T). On the 3 that burn ligands, the mean absolute error was 1.68 eV (2.7% of the mean size) in ωB97M-V, 1.68 (2.7%) in ωB97M(2) and 0.32 (2.1%) in CCSD(T) (on the 1 that gave a value). No scored case had Rh or Ir.", "enthalpy_at_25_°C_eV": {"CCSD(T)": -140.7, "ωB97M-V": -151.94, "ωB97M(2)": -149.95}}}, "doses": [{"dose": "Ir(MeCp)(cod)", "sum": "Ir(MeCp)(cod)(g) → Ir(s) + CCHCHCCCHCHC* + 1/2 CCHCHC* + CCHCC* + 13/2 H2(g)", "steps": [{"step": "Ir(MeCp)(cod)(g) → Ir(MeCp)(cod)*", "rev-vdW-DF2": [-1.7, 0.0, 3.6, 3.6, 3.5], "r²SCAN+rVV10": [-2.11, 0.0, 3.6, 3.6, 3.5], "optB88-vdW": [-1.71, 0.0, 3.6, 3.6, 3.5], "RPBE": [0.1, 0.1, -2.6, -2.3, -2.1]}, {"step": "Ir(MeCp)(cod)* → Ir(cod)* + (MeCp)*", "note": "Its top isn't a converged saddle, but is held where a learned potential's was.", "rev-vdW-DF2": [-4.06, 0.15, 11.5, 11.7, 11.8], "r²SCAN+rVV10": [-4.36, 0.11, 11.9, 12.0, 12.1], "optB88-vdW": [-4.0, 0.19, 11.0, 11.3, 11.5], "RPBE": [-3.33, 0.23, 10.6, 11.0, 11.2], "log10_prefactor": 13.0}, {"step": "Ir(cod)* → Ir(cyclo[CCH2CH2CHCHCH2CH2CH])* + H*", "rev-vdW-DF2": [-0.24, 0.55, 8.3, 9.1, 9.6], "r²SCAN+rVV10": [-0.46, 0.46, 9.3, 9.9, 10.3], "optB88-vdW": [-0.04, 0.7, 6.7, 7.7, 8.4], "RPBE": [0.33, 0.92, 4.4, 5.8, 6.8], "bonds_at_the_saddle": "C–H 1.43 Å", "log10_prefactor": 13.9}, {"step": "Ir(cyclo[CCH2CH2CHCHCH2CH2CH])* → Ir* + cyclo[CCH2CH2CHCHCH2CH2CH]*", "note": "In DFT further bonds parted beyond its top.", "rev-vdW-DF2": [0.47, 2.0, 3.9, 5.3], "r²SCAN+rVV10": [0.46, 1.11, 2.6, 4.5, 5.7], "optB88-vdW": [0.44, 1.26, 1.0, 3.1, 4.6], "RPBE": [0.76, 1.67, -3.3, -0.5, 1.6], "bonds_at_the_saddle": "Ir–C 2.31 Å", "log10_prefactor": 14.2}, {"step": "cyclo[CCH2CH2CHCHCH2CH2CH]* → cyclo[CCCH2CH2CHCHCH2CH2]* + H*", "rev-vdW-DF2": [-0.8, 0.12, 12.7, 12.8, 12.8], "r²SCAN+rVV10": [-0.87, 0.08, 13.0, 13.0, 13.1], "optB88-vdW": [-0.7, 0.16, 12.2, 12.4, 12.5], "RPBE": [-0.66, 0.16, 12.2, 12.3, 12.5], "bonds_at_the_saddle": "C–H 1.45 Å", "log10_prefactor": 13.8}, {"step": "cyclo[CCCH2CH2CHCHCH2CH2]* → cyclo[CCCH2CH2CCHCH2CH2]* + H*", "rev-vdW-DF2": [-0.44, 0.19, 11.9, 12.1, 12.3], "r²SCAN+rVV10": [-0.63, 0.16, 12.3, 12.4, 12.5], "optB88-vdW": [-0.42, 0.26, 11.2, 11.6, 11.8], "RPBE": [-0.45, 0.26, 11.2, 11.5, 11.8], "bonds_at_the_saddle": "C–H 1.53 Å", "log10_prefactor": 13.8}, {"step": "cyclo[CCCH2CH2CCHCH2CH2]* → cyclo[CCCH2CH2CCCH2CH2]* + H*", "rev-vdW-DF2": [-0.57, 0.11, 12.9, 12.9, 12.9], "r²SCAN+rVV10": [-0.53, 0.2, 11.9, 12.1, 12.2], "optB88-vdW": [-0.5, 0.18, 12.1, 12.2, 12.4], "RPBE": [-0.44, 0.22, 11.7, 11.9, 12.1], "bonds_at_the_saddle": "C–H 1.46 Å", "log10_prefactor": 13.9}, {"step": "cyclo[CCCH2CH2CCCH2CH2]* → cyclo[CCCH2CH2CCCH2CH]* + H*", "rev-vdW-DF2": [-0.18, 0.83, 6.0, 7.3, 8.2], "r²SCAN+rVV10": [-0.3, 0.66, 7.8, 8.8, 9.4], "optB88-vdW": [-0.1, 0.91, 5.2, 6.6, 7.6], "RPBE": [-0.09, 0.88, 5.4, 6.8, 7.8], "bonds_at_the_saddle": "C–H 1.55 Å", "log10_prefactor": 14.6}, {"step": "cyclo[CCCH2CH2CCCH2CH]* → cyclo[CCCH2CH2CCCHCH]* + H*", "rev-vdW-DF2": [-0.14, 1.13, 3.8, 5.6, 6.9], "r²SCAN+rVV10": [-0.26, 1.06, 4.6, 6.3, 7.5], "optB88-vdW": [-0.09, 3.3, 5.2, 6.6], "RPBE": [-0.09, 1.17, 3.4, 5.3, 6.6], "bonds_at_the_saddle": "C–H 1.55 Å", "log10_prefactor": 15.6}, {"step": "cyclo[CCCH2CH2CCCHCH]* → cyclo[CCCH2CHCCCHCH]* + H*", "rev-vdW-DF2": [-0.08, 0.92, 4.6, 6.1, 7.1], "r²SCAN+rVV10": [-0.2, 0.89, 4.9, 6.3, 7.3], "optB88-vdW": [0.0, 1.01, 3.6, 5.3, 6.4], "RPBE": [0.04, 1.05, 3.3, 5.0, 6.2], "bonds_at_the_saddle": "C–H 1.35 Å", "log10_prefactor": 14.2}, {"step": "cyclo[CCCH2CHCCCHCH]* → CCH2CHCCCHCHC*", "rev-vdW-DF2": [-0.76, 1.25, 1.0, 3.2, 4.8], "r²SCAN+rVV10": [-0.9, 1.35, -0.1, 2.3, 4.0], "optB88-vdW": [-0.79, 1.19, 1.7, 3.8, 5.3], "RPBE": [-0.77, 1.22, 1.3, 3.5, 5.1], "bonds_at_the_saddle": "C–C 2.02 Å", "log10_prefactor": 14.2}, {"step": "CCH2CHCCCHCHC* → CCHCHCCCHCHC* + H*", "rev-vdW-DF2": [-0.18, 0.79, 6.2, 7.4, 8.3], "r²SCAN+rVV10": [-0.28, 0.78, 6.3, 7.5, 8.4], "optB88-vdW": [-0.1, 0.87, 5.3, 6.7, 7.7], "RPBE": [-0.06, 0.89, 5.1, 6.5, 7.5], "bonds_at_the_saddle": "C–H 1.47 Å", "log10_prefactor": 14.4}, {"step": "(MeCp)* → cyclo[C(CH2)CHCHCHCH]* + H*", "rev-vdW-DF2": [-0.45, 0.55, 7.6, 8.5, 9.1], "r²SCAN+rVV10": [-0.57, 0.52, 8.0, 8.8, 9.3], "optB88-vdW": [-0.39, 0.62, 6.8, 7.8, 8.5], "RPBE": [-0.3, 0.67, 6.3, 7.4, 8.2], "bonds_at_the_saddle": "C–H 1.31 Å", "log10_prefactor": 13.3}, {"step": "cyclo[C(CH2)CHCHCHCH]* → cyclo[C(CH)CHCHCHCH]* + H*", "rev-vdW-DF2": [0.1, 0.78, 6.2, 7.4, 8.2], "r²SCAN+rVV10": [0.04, 0.77, 6.3, 7.4, 8.3], "optB88-vdW": [0.23, 0.91, 4.8, 6.2, 7.2], "RPBE": [0.24, 0.91, 4.8, 6.2, 7.2], "bonds_at_the_saddle": "C–H 1.53 Å", "log10_prefactor": 14.2}, {"step": "cyclo[C(CH)CHCHCHCH]* → CHCHCHCHCCH*", "rev-vdW-DF2": [-0.37, 0.8, 5.0, 6.4, 7.4], "r²SCAN+rVV10": [-0.49, 0.8, 5.0, 6.5, 7.5], "optB88-vdW": [-0.37, 0.82, 4.7, 6.2, 7.3], "RPBE": [-0.37, 0.81, 4.9, 6.3, 7.4], "bonds_at_the_saddle": "C–C 1.97 Å", "log10_prefactor": 13.5}, {"step": "CHCHCHCHCCH* → CHCHCCHCCH* + H*", "rev-vdW-DF2": [-0.09, 0.67, 7.7, 8.7, 9.4], "r²SCAN+rVV10": [-0.19, 0.64, 8.1, 9.0, 9.7], "optB88-vdW": [-0.01, 0.78, 6.6, 7.8, 8.7], "RPBE": [-0.01, 0.75, 6.9, 8.0, 8.8], "bonds_at_the_saddle": "C–H 1.39 Å", "log10_prefactor": 14.6}, {"step": "CHCHCCHCCH* → CHCHCCHCC* + H*", "rev-vdW-DF2": [0.18, 0.94, 4.5, 6.1, 7.2], "r²SCAN+rVV10": [0.07, 0.92, 4.7, 6.2, 7.3], "optB88-vdW": [0.25, 1.0, 3.9, 5.5, 6.7], "RPBE": [0.23, 0.98, 4.1, 5.7, 6.9], "bonds_at_the_saddle": "C–H 1.48 Å", "log10_prefactor": 14.3}, {"step": "CHCHCCHCC* → CCHCC* + C2H2*", "rev-vdW-DF2": [0.06, 1.3, -0.1, 2.2, 3.9], "r²SCAN+rVV10": [0.03, 1.33, -0.4, 2.0, 3.6], "optB88-vdW": [0.06, 1.31, -0.2, 2.1, 3.8], "RPBE": [0.02, 1.31, -0.2, 2.1, 3.8], "bonds_at_the_saddle": "C–C 2.07 Å", "log10_prefactor": 13.6}, {"step": "C2H2* → CHC* + H*", "rev-vdW-DF2": [0.21, 0.94, 4.5, 6.1, 7.2], "r²SCAN+rVV10": [0.11, 0.92, 4.7, 6.2, 7.3], "optB88-vdW": [0.27, 1.0, 3.9, 5.6, 6.8], "RPBE": [0.26, 0.98, 4.1, 5.7, 6.9], "bonds_at_the_saddle": "C–H 1.47 Å", "log10_prefactor": 14.3}, {"step": "2 CHC* → CCHCHC*", "times": "1/2", "rev-vdW-DF2": [0.29, 1.6, -4.2, -1.2, 0.9], "r²SCAN+rVV10": [0.35, 1.71, -5.4, -2.2, 0.0], "optB88-vdW": [0.3, 1.59, -4.2, -1.2, 0.9], "RPBE": [0.27, 1.64, -4.6, -1.6, 0.6], "bonds_at_the_saddle": "C–C 2.00 Å", "log10_prefactor": 12.8}, {"step": "2 H* → H2*, with no saddle by assumption", "times": "13/2", "note": "Many starts of H2* fell apart as they relaxed on the learned potential PET-MAD, so the simulation lets it split and rejoin with no saddle, beside any path that has one. DFT didn't test that.", "reaction_energy_eV": {"rev-vdW-DF2": 1.24, "r²SCAN+rVV10": 1.51, "optB88-vdW": 1.13, "RPBE": 1.04}}, {"step": "H2* → H2(g)", "times": "13/2", "rev-vdW-DF2": [0.05, 0.05, 11.7, 11.6, 11.6], "r²SCAN+rVV10": [0.07, 0.07, 11.5, 11.5, 11.4], "optB88-vdW": [0.06, 0.06, 11.5, 11.5, 11.5], "RPBE": [-0.03, 0.0, 12.6, 12.3, 12.2], "log10_prefactor": 12.1}, {"step": "Ir* → Ir(s)", "reaction_energy_eV": {"rev-vdW-DF2": -0.85, "r²SCAN+rVV10": -0.91, "optB88-vdW": -0.74, "RPBE": -0.7}}]}, {"dose": "O3", "sum": "CCHCHCCCHCHC* + 1/2 CCHCHC* + CCHCC* + 75/2 O3(g) → 14 CO2(g) + 75/2 O2(g) + 3 H2O(g) + 13/2 O*", "steps": [{"step": "CCHCHCCCHCHC* → CHCHCCCHCHC* + C*", "rev-vdW-DF2": [-0.45, 1.45, -1.2, 1.4, 3.2], "r²SCAN+rVV10": [-0.53, 1.59, -2.7, 0.2, 2.2], "optB88-vdW": [-0.36, 1.48, -1.5, 1.2, 3.0], "RPBE": [-0.43, 1.39, -0.5, 2.0, 3.7], "bonds_at_the_saddle": "C–C 2.02 Å", "log10_prefactor": 14.2}, {"step": "CHCHCCCHCHC* → CCHCHCC* + C2H2*", "rev-vdW-DF2": [-0.05, 1.35, -0.7, 1.7, 3.4], "r²SCAN+rVV10": [-0.14, 1.39, -1.1, 1.4, 3.2], "optB88-vdW": [-0.06, 1.36, -0.9, 1.6, 3.3], "RPBE": [-0.1, 1.36, -0.9, 1.6, 3.3], "bonds_at_the_saddle": "C–C 2.02 Å", "log10_prefactor": 13.6}, {"step": "CCHCHCC* → CCHCHC* + C*", "rev-vdW-DF2": [-0.43, 1.38, -0.4, 2.0, 3.8], "r²SCAN+rVV10": [-0.5, 1.5, -1.7, 1.0, 2.9], "optB88-vdW": [-0.3, 1.49, -1.6, 1.1, 3.0], "RPBE": [-0.45, 1.35, -0.1, 2.3, 4.0], "bonds_at_the_saddle": "C–C 1.87 Å", "log10_prefactor": 14.2}, {"step": "O3(g) → O2* + O*", "times": "75/2", "note": "No minimum was found for O3*, whose pieces stand for it.", "rev-vdW-DF2": [-5.43, 0.0, 5.1, 5.0, 5.0], "r²SCAN+rVV10": [-5.93, 0.0, 5.1, 5.0, 5.0], "optB88-vdW": [-5.52, 0.0, 5.1, 5.0, 5.0], "RPBE": [-4.49, 0.0, 5.1, 5.0, 5.0]}, {"step": "O2* → O2(g)", "times": "75/2", "rev-vdW-DF2": [2.0, 2.0, -4.0, -0.4, 2.1], "r²SCAN+rVV10": [1.94, 1.94, -3.5, 0.0, 2.5], "optB88-vdW": [2.02, 2.02, -4.3, -0.6, 1.9], "RPBE": [1.32, 1.32, 3.2, 5.5, 7.1], "log10_prefactor": 17.1}, {"step": "CCHCHC* + O* → CCHCHCO*", "times": "3/2", "rev-vdW-DF2": [-0.09, 1.01, 1.8, 3.6, 4.9], "r²SCAN+rVV10": [0.03, 1.08, 1.0, 3.0, 4.4], "optB88-vdW": [-0.21, 0.92, 2.7, 4.4, 5.6], "RPBE": [-0.31, 1.05, 1.4, 3.3, 4.7], "bonds_at_the_saddle": "C–O 2.13 Å", "log10_prefactor": 12.5}, {"step": "CCHCHCO* → CHCHC* + CO*", "times": "3/2", "rev-vdW-DF2": [-0.69, 0.79, 5.3, 6.8, 7.8], "r²SCAN+rVV10": [-0.83, 0.75, 5.7, 7.1, 8.0], "optB88-vdW": [-0.7, 0.82, 5.0, 6.5, 7.5], "RPBE": [-0.8, 0.77, 5.5, 6.9, 7.9], "bonds_at_the_saddle": "C–C 1.65 Å", "log10_prefactor": 13.7}, {"step": "CCHCC* + O* → CCCHCO*", "rev-vdW-DF2": [-0.25, 0.94, 2.8, 4.5, 5.7], "r²SCAN+rVV10": [-0.16, 1.01, 2.0, 3.8, 5.2], "optB88-vdW": [-0.28, 0.94, 2.7, 4.5, 5.7], "RPBE": [-0.51, 0.97, 2.4, 4.2, 5.5], "bonds_at_the_saddle": "C–O 2.01 Å", "log10_prefactor": 12.8}, {"step": "CCCHCO* → CHCC* + CO*", "rev-vdW-DF2": [-0.34, 0.83, 5.3, 6.8, 7.8], "r²SCAN+rVV10": [-0.45, 0.85, 5.1, 6.6, 7.7], "optB88-vdW": [-0.39, 0.8, 5.6, 7.0, 8.0], "RPBE": [-0.43, 0.82, 5.4, 6.9, 7.9], "bonds_at_the_saddle": "C–C 2.09 Å", "log10_prefactor": 14.1}, {"step": "CHCHC* + O* → CHCHCO*", "times": "3/2", "rev-vdW-DF2": [-0.12, 0.76, 4.9, 6.2, 7.2], "r²SCAN+rVV10": [-0.05, 0.88, 3.6, 5.2, 6.3], "optB88-vdW": [-0.09, 0.78, 4.6, 6.0, 7.0], "RPBE": [-0.29, 0.82, 4.2, 5.7, 6.8], "bonds_at_the_saddle": "C–O 2.00 Å", "log10_prefactor": 12.9}, {"step": "CHCHCO* → C2H2* + CO*", "times": "3/2", "rev-vdW-DF2": [-1.49, 0.05, 12.3, 12.4, 12.5], "r²SCAN+rVV10": [-1.59, 0.04, 12.5, 12.6, 12.6], "optB88-vdW": [-1.53, 0.07, 12.2, 12.3, 12.3], "RPBE": [-1.63, 0.05, 12.3, 12.4, 12.5], "bonds_at_the_saddle": "C–C 1.70 Å", "log10_prefactor": 12.9}, {"step": "CHCC* + O* → CCCHO*", "rev-vdW-DF2": [-0.39, 0.49, 7.5, 8.3, 9.0], "r²SCAN+rVV10": [-0.4, 0.56, 6.7, 7.7, 8.4], "optB88-vdW": [-0.33, 0.5, 7.3, 8.2, 8.9], "RPBE": [-0.37, 0.53, 7.0, 8.0, 8.7], "bonds_at_the_saddle": "C–O 2.09 Å", "log10_prefactor": 12.6}, {"step": "CCCHO* + O* → CCCH(O)O*", "rev-vdW-DF2": [0.79, 0.95, 2.7, 4.4, 5.7], "r²SCAN+rVV10": [0.78, 1.08, 1.4, 3.4, 4.8], "optB88-vdW": [0.78, 0.93, 3.0, 4.7, 5.9], "RPBE": [0.85, 0.91, 2.9, 4.6, 5.8], "bonds_at_the_saddle": "C–O 1.96 Å", "log10_prefactor": 12.8}, {"step": "CCCH(O)O* → HCOO* + C2*", "rev-vdW-DF2": [-0.76, 0.31, 10.7, 11.3, 11.7], "r²SCAN+rVV10": [-0.69, 0.41, 9.7, 10.4, 10.9], "optB88-vdW": [-0.87, 0.32, 10.6, 11.2, 11.6], "RPBE": [-1.1, 0.12, 12.8, 13.0, 13.1], "bonds_at_the_saddle": "C–C 1.90 Å", "log10_prefactor": 14.0}, {"step": "HCOO* → CO2* + H*", "times": "6", "rev-vdW-DF2": [0.07, 0.82, 4.9, 6.1, 7.1], "r²SCAN+rVV10": [-0.09, 0.73, 5.8, 7.0, 7.8], "optB88-vdW": [0.2, 0.94, 3.6, 5.1, 6.2], "RPBE": [0.33, 1.07, 2.3, 4.0, 5.2], "bonds_at_the_saddle": "C–H 1.28 Å", "log10_prefactor": 13.4}, {"step": "CO2* → CO2(g)", "times": "14", "rev-vdW-DF2": [0.3, 0.3, 13.0, 13.1, 13.1], "r²SCAN+rVV10": [0.59, 0.59, 10.5, 11.6, 12.3], "optB88-vdW": [0.24, 0.24, 13.0, 13.1, 13.1], "RPBE": [-0.64, 0.0, 13.0, 13.1, 13.1], "log10_prefactor": 15.7}, {"step": "C2H2* + O* → CHCHO*", "times": "5/2", "rev-vdW-DF2": [0.42, 1.32, -1.3, 1.1, 2.9], "r²SCAN+rVV10": [0.38, 1.36, -1.8, 0.8, 2.6], "optB88-vdW": [0.41, 1.33, -1.4, 1.1, 2.8], "RPBE": [0.44, 1.35, -1.7, 0.8, 2.6], "bonds_at_the_saddle": "C–O 1.91 Å", "log10_prefactor": 12.7}, {"step": "CHCHO* → HCO* + CH*", "times": "5/2", "rev-vdW-DF2": [-0.62, 1.0, 3.1, 4.8, 6.1], "r²SCAN+rVV10": [-0.67, 1.11, 1.9, 3.9, 5.3], "optB88-vdW": [-0.52, 1.01, 3.0, 4.8, 6.1], "RPBE": [-0.6, 0.88, 4.4, 5.9, 7.0], "bonds_at_the_saddle": "C–C 1.88 Å", "log10_prefactor": 13.7}, {"step": "C2* + O* → CCO*", "rev-vdW-DF2": [-0.97, 1.53, -3.1, -0.3, 1.7], "r²SCAN+rVV10": [-0.92, 1.62, -4.1, -1.1, 1.0], "optB88-vdW": [-0.93, 1.59, -3.7, -0.8, 1.3], "RPBE": [-1.27, 1.52, -3.0, -0.2, 1.8], "bonds_at_the_saddle": "C–O 1.86 Å", "log10_prefactor": 13.2}, {"step": "CCO* → CO* + C*", "rev-vdW-DF2": [-0.96, 0.61, 6.7, 7.8, 8.5], "r²SCAN+rVV10": [-1.12, 0.61, 6.7, 7.8, 8.5], "optB88-vdW": [-0.95, 0.65, 6.3, 7.4, 8.2], "RPBE": [-1.0, 0.6, 6.8, 7.8, 8.5], "bonds_at_the_saddle": "C–C 1.79 Å", "log10_prefactor": 13.1}, {"step": "CH* + O* → HCO*", "times": "5/2", "rev-vdW-DF2": [0.26, 0.91, 2.9, 4.6, 5.8], "r²SCAN+rVV10": [0.32, 1.0, 1.9, 3.8, 5.1], "optB88-vdW": [0.23, 0.84, 3.7, 5.2, 6.3], "RPBE": [0.28, 0.93, 2.7, 4.4, 5.7], "bonds_at_the_saddle": "C–O 1.99 Å", "log10_prefactor": 12.6}, {"step": "HCO* + O* → HCOO*", "times": "5", "rev-vdW-DF2": [-0.08, 0.63, 6.0, 7.2, 8.1], "r²SCAN+rVV10": [-0.02, 0.71, 5.1, 6.4, 7.4], "optB88-vdW": [-0.15, 0.6, 6.3, 7.5, 8.3], "RPBE": [-0.38, 0.58, 6.5, 7.6, 8.4], "bonds_at_the_saddle": "O–C 1.85 Å", "log10_prefactor": 12.7}, {"step": "C* + O* → CO*", "times": "3", "rev-vdW-DF2": [-0.7, 1.42, -2.4, 0.2, 2.1], "r²SCAN+rVV10": [-0.64, 1.54, -3.7, -0.9, 1.2], "optB88-vdW": [-0.81, 1.34, -1.6, 0.9, 2.7], "RPBE": [-1.04, 1.44, -2.6, 0.1, 2.0], "bonds_at_the_saddle": "C–O 2.00 Å", "log10_prefactor": 12.7}, {"step": "CO* + O* → CO2*", "times": "8", "rev-vdW-DF2": [0.86, 0.95, 2.3, 4.0, 5.2], "r²SCAN+rVV10": [0.84, 1.04, 1.4, 3.3, 4.6], "optB88-vdW": [0.95, 1.0, 1.4, 3.2, 4.5], "RPBE": [1.14, 1.14, -0.6, 1.6, 3.1], "bonds_at_the_saddle": "C–O 1.71 Å", "log10_prefactor": 12.4}, {"step": "H* + O* → OH*", "times": "6", "rev-vdW-DF2": [-0.02, 0.82, 5.0, 6.5, 7.5], "r²SCAN+rVV10": [-0.02, 0.93, 3.8, 5.5, 6.7], "optB88-vdW": [-0.04, 0.86, 4.6, 6.1, 7.2], "RPBE": [-0.07, 0.84, 4.8, 6.2, 7.3], "bonds_at_the_saddle": "O–H 1.40 Å", "log10_prefactor": 13.6}, {"step": "2 OH* → H2O* + O*", "times": "3", "rev-vdW-DF2": [0.47, 0.47, 9.8, 10.8, 11.4], "r²SCAN+rVV10": [0.59, 0.59, 8.5, 9.7, 10.6], "optB88-vdW": [0.47, 0.47, 9.8, 10.8, 11.3], "RPBE": [0.35, 0.35, 10.9, 11.2, 11.5], "bonds_at_the_saddle": "O–H 1.22 Å, H–O 1.22 Å", "log10_prefactor": 14.9}, {"step": "H2O* → H2O(g)", "times": "3", "rev-vdW-DF2": [0.56, 0.56, 9.5, 10.3, 10.9], "r²SCAN+rVV10": [0.72, 0.72, 7.8, 9.0, 9.7], "optB88-vdW": [0.56, 0.56, 9.5, 10.3, 10.9], "RPBE": [0.14, 0.14, 13.0, 13.1, 13.1], "log10_prefactor": 15.3}]}, {"dose": "H2", "sum": "13/2 H2(g) + 13/2 O* → 13/2 H2O(g)", "steps": [{"step": "H2(g) → H2*", "times": "13/2", "rev-vdW-DF2": [-0.05, 0.0, 5.8, 5.7, 5.7], "r²SCAN+rVV10": [-0.07, 0.0, 5.8, 5.7, 5.7], "optB88-vdW": [-0.06, 0.0, 5.8, 5.7, 5.7], "RPBE": [0.03, 0.03, 5.8, 5.7, 5.7]}, {"step": "H2* → 2 H*, with no saddle by assumption", "times": "13/2", "note": "Many starts of H2* fell apart as they relaxed on the learned potential PET-MAD, so the simulation lets it split and rejoin with no saddle, beside any path that has one. DFT didn't test that.", "reaction_energy_eV": {"rev-vdW-DF2": -1.24, "r²SCAN+rVV10": -1.51, "optB88-vdW": -1.13, "RPBE": -1.04}}, {"step": "H* + O* → OH*", "times": "13", "values": "as above"}, {"step": "2 OH* → H2O* + O*", "times": "13/2", "values": "as above"}, {"step": "H2O* → H2O(g)", "times": "13/2", "values": "as above"}]}]}, "competing_reactions": {"fastest_steps_of_each_reactant_and_ligand": {"Ir(MeCp)(cod)*": [{"step": "Ir(MeCp)(cod)* + O* → Ir(cod)* + cyclo[C(CH3)CH(O)CHCHCH]*", "note": "Its top isn't a converged saddle, but is held where a learned potential's was.", "rev-vdW-DF2": [-3.31, 0.0, 13.0, 13.0, 12.9], "r²SCAN+rVV10": [-3.63, 0.0, 13.0, 13.1, 13.1], "optB88-vdW": [-3.25, 0.0, 12.7, 12.6, 12.5], "RPBE": [-2.52, 0.1, 11.1, 11.2, 11.4], "log10_prefactor": 13.0}, {"step": "Ir(MeCp)(cod)* → Ir(cod)* + (MeCp)*", "values": "as above"}, {"step": "Ir(MeCp)(cod)* + H* → Ir(cod)* + MeCpH*", "note": "Its top isn't a converged saddle, but is held where a learned potential's was.", "rev-vdW-DF2": [-3.34, 0.08, 11.2, 11.3, 11.4], "r²SCAN+rVV10": [-3.5, 0.03, 11.8, 11.7, 11.7], "optB88-vdW": [-3.34, 0.14, 10.6, 10.8, 10.9], "RPBE": [-2.68, 0.18, 10.2, 10.4, 10.6], "log10_prefactor": 12.0}, {"step": "Ir(MeCp)(cod)* → Ir(MeCp)(cod)(g)", "rev-vdW-DF2": [1.7, 1.7, 0.1, 3.2, 5.3], "r²SCAN+rVV10": [2.11, 2.11, -4.2, -0.4, 2.3], "optB88-vdW": [1.71, 1.71, 0.0, 3.1, 5.2], "RPBE": [-0.1, 0.0, 13.0, 13.1, 13.1], "log10_prefactor": 18.1}], "H2*": [{"step": "H2* → 2 H*, with no saddle by assumption", "values": "as above"}, {"step": "H2* → H2(g)", "values": "as above"}], "(MeCp)*": [{"step": "(MeCp)* → cyclo[C(CH2)CHCHCHCH]* + H*", "values": "as above"}, {"step": "(MeCp)* + O* → cyclo[C(CH2)CHCHCHCH]* + OH*", "rev-vdW-DF2": [-0.47, 0.67, 6.1, 7.1, 7.9], "r²SCAN+rVV10": [-0.59, 0.71, 5.7, 6.8, 7.6], "optB88-vdW": [-0.43, 0.68, 6.0, 7.0, 7.8], "RPBE": [-0.37, 0.72, 5.6, 6.8, 7.5], "bonds_at_the_saddle": "C–H 1.35 Å, H–O 1.20 Å", "log10_prefactor": 13.1}], "cod*": [{"step": "cod* → cyclo[CH2CH2CHCHCH2CHCHCH]* + H*", "rev-vdW-DF2": [-0.71, 0.35, 9.4, 10.0, 10.4], "r²SCAN+rVV10": [-0.87, 0.33, 9.7, 10.2, 10.6], "optB88-vdW": [-0.64, 0.4, 8.9, 9.6, 10.0], "RPBE": [-0.58, 0.43, 8.6, 9.3, 9.8], "bonds_at_the_saddle": "C–H 1.18 Å", "log10_prefactor": 13.1}, {"step": "cod* → cyclo[CCH2CH2CHCHCH2CH2CH]* + H*", "rev-vdW-DF2": [-0.25, 0.53, 9.2, 9.9, 10.5], "r²SCAN+rVV10": [-0.43, 0.51, 9.4, 10.1, 10.6], "optB88-vdW": [-0.1, 0.6, 8.5, 9.3, 9.9], "RPBE": [-0.06, 0.6, 8.5, 9.4, 10.0], "bonds_at_the_saddle": "C–H 1.51 Å", "log10_prefactor": 14.6}, {"step": "cod* + O* → cyclo[CCH2CH2CHCHCH2CH2CH]* + OH*", "rev-vdW-DF2": [-0.27, 0.75, 6.1, 7.2, 8.1], "r²SCAN+rVV10": [-0.45, 0.76, 5.9, 7.1, 8.0], "optB88-vdW": [-0.14, 0.81, 5.4, 6.7, 7.6], "RPBE": [-0.13, 0.86, 4.9, 6.3, 7.2], "bonds_at_the_saddle": "C–H 1.37 Å, H–O 1.25 Å", "log10_prefactor": 13.8}, {"step": "cod* → cod(g)", "rev-vdW-DF2": [2.84, 2.84, -11.4, -6.1, -2.4], "r²SCAN+rVV10": [3.3, 3.3, -16.3, -10.1, -5.8], "optB88-vdW": [2.72, 2.72, -10.1, -5.0, -1.5], "RPBE": [0.82, 0.82, 10.1, 11.7, 12.7], "log10_prefactor": 18.9}]}, "the_precursor_alone": {"about": "One dose and purge of the precursor on the clean face at 400 °C, in rev-vdW-DF2's simulation.", "gases_given_off_less_taken_up_per_nm2": {"H2(g)": 8.7, "Ir(MeCp)(cod)(g)": -1.2}, "left_on_each_nm2": {"CCHCC*": 1.9, "C*": 1.6, "CCHCHCCCHCHC*": 0.86, "CCHCHCC*": 0.16}, "one_of_its_routes": "Ir(MeCp)(cod)(g) → Ir(s) + CCHCHCCCHCHC* + 3/2 CCHCC* + 27/4 H2(g)", "steps": [{"step": "Ir(MeCp)(cod)(g) → Ir(MeCp)(cod)*", "values": "as above"}, {"step": "Ir(MeCp)(cod)* → Ir(cod)* + (MeCp)*", "values": "as above"}, {"step": "Ir(cod)* → Ir(cyclo[CCH2CH2CHCHCH2CH2CH])* + H*", "values": "as above"}, {"step": "Ir(cyclo[CCH2CH2CHCHCH2CH2CH])* → Ir* + cyclo[CCH2CH2CHCHCH2CH2CH]*", "values": "as above"}, {"step": "cyclo[CCH2CH2CHCHCH2CH2CH]* → cyclo[CCCH2CH2CHCHCH2CH2]* + H*", "values": "as above"}, {"step": "cyclo[CCCH2CH2CHCHCH2CH2]* → cyclo[CCCH2CH2CCHCH2CH2]* + H*", "values": "as above"}, {"step": "cyclo[CCCH2CH2CCHCH2CH2]* → cyclo[CCCH2CH2CCCH2CH2]* + H*", "values": "as above"}, {"step": "cyclo[CCCH2CH2CCCH2CH2]* → cyclo[CCCH2CH2CCCH2CH]* + H*", "values": "as above"}, {"step": "cyclo[CCCH2CH2CCCH2CH]* → cyclo[CCCH2CH2CCCHCH]* + H*", "values": "as above"}, {"step": "cyclo[CCCH2CH2CCCHCH]* → cyclo[CCCH2CHCCCHCH]* + H*", "values": "as above"}, {"step": "cyclo[CCCH2CHCCCHCH]* → CCH2CHCCCHCHC*", "values": "as above"}, {"step": "CCH2CHCCCHCHC* → CCHCHCCCHCHC* + H*", "values": "as above"}, {"step": "(MeCp)* → cyclo[C(CH2)CHCHCHCH]* + H*", "values": "as above"}, {"step": "cyclo[C(CH2)CHCHCHCH]* → cyclo[C(CH)CHCHCHCH]* + H*", "values": "as above"}, {"step": "cyclo[C(CH)CHCHCHCH]* → CHCHCHCHCCH*", "values": "as above"}, {"step": "CHCHCHCHCCH* → CHCHCCHCCH* + H*", "values": "as above"}, {"step": "CHCHCCHCCH* → CHCHCCHCC* + H*", "values": "as above"}, {"step": "CHCHCCHCC* → CCHCC* + C2H2*", "values": "as above"}, {"step": "C2H2* → CHC* + H*", "values": "as above"}, {"step": "CHC* → C2* + H*", "times": "1/2", "rev-vdW-DF2": [0.73, 1.34, 0.0, 2.3, 3.9], "r²SCAN+rVV10": [0.7, 1.37, -0.4, 2.0, 3.7], "optB88-vdW": [0.73, 1.35, -0.1, 2.2, 3.9], "RPBE": [0.8, 1.4, -0.7, 1.7, 3.4], "bonds_at_the_saddle": "C–H 1.58 Å", "log10_prefactor": 14.1}, {"step": "CHC* + C2* → CCHCC*", "times": "1/2", "rev-vdW-DF2": [-0.15, 1.32, -1.1, 1.3, 3.0], "r²SCAN+rVV10": [-0.13, 1.36, -1.7, 0.9, 2.7], "optB88-vdW": [-0.12, 1.32, -1.2, 1.3, 3.0], "RPBE": [-0.13, 1.35, -1.6, 1.0, 2.8], "bonds_at_the_saddle": "C–C 2.11 Å", "log10_prefactor": 12.9}, {"step": "2 H* → H2*, with no saddle by assumption", "times": "27/4", "values": "as above"}, {"step": "H2* → H2(g)", "times": "27/4", "values": "as above"}, {"step": "Ir* → Ir(s)", "values": "as above"}]}, "by_thermodynamics": {"about": "Each reactant's most favourable overall reaction by itself or with the film, whatever its rate, among the calculated solids and this network's gases, by rev-vdW-DF2's free energy at 300 °C.", "Ir(MeCp)(cod)": {"reaction": "Ir(MeCp)(cod)(g) → Ir(s) + 37/4 C(s) + 19/4 CH4(g)", "electronic energy, and free energy at 200, 300 and 400 °C with each gas at 1 bar, in eV": {"rev-vdW-DF2": [-5.68, -8.34, -8.84, -9.31], "r²SCAN+rVV10": [-5.86, -8.53, -9.02, -9.5], "optB88-vdW": [-5.87, -8.53, -9.03, -9.5], "RPBE": [-5.0, -7.67, -8.16, -8.64]}, "agreement": "The functionals agree on the sign at 300 °C, where they differ by up to 0.87 eV, or 10% of its mean size."}, "O3": {"reaction": "3/2 Ir(s) + O3(g) → 3/2 IrO2(s)", "electronic energy, and free energy at 200, 300 and 400 °C with each gas at 1 bar, in eV": {"rev-vdW-DF2": [-5.52, -4.38, -4.16, -3.93], "r²SCAN+rVV10": [-6.27, -5.12, -4.9, -4.68], "optB88-vdW": [-5.96, -4.81, -4.59, -4.37], "RPBE": [-4.19, -3.04, -2.82, -2.6]}, "agreement": "The functionals agree on the sign at 300 °C, where they differ by up to 2.08 eV, or 51% of its mean size."}, "H2": "none"}, "decomposition_in_the_gas": {"method": "Single points in Gaussian bases in our DFT code, on PBE0-D3(BJ) structures, for the single steps that a search with the learned potential OrbMol-v2 found likeliest. Saddles have transition-state theory's rates, and bonds that break without one a ceiling, from rejoining at every collision. The rates are for 10 Pa of the vapour in 100 Pa of N2, and are forward ones alone, so less is lost where the products rejoin. Surfaces, chains and routes of several steps aren't counted, and can be far faster. Against 5 measured rates of silanes' and aluminium alkyls' eliminations at high pressure, the rates were off by a mean factor of 18.1 in ωB97M-V, 19.8 in PBE0-D3(BJ) and 86.0 in r²SCAN-D4. As free-energy barriers, in ωB97M-V, 8 differences between them of over 0.2 eV (0.68 on average) were 29% off, and 100% had the right sign. So ωB97M-V missed our pass mark (tenfold, with differences under 50% off and 85% right in sign). No transition metal's rate was checked, nor the slowing at low pressure. These rates aren't in the simulation.", "Ir(MeCp)(cod)": {"fastest_at_400_°C": "Ir(MeCp)(cod) → Ir(cyclo[CH2CH2CHCHCH2CHCHCH])(MeCp) + H", "doubts": ["A cyclic diene can pass its hydrogens to the metal and on to another ligand, or lose them as H2, in several steps, which the total lacks."], "log10 of a ceiling on the calculated channels' forward rate per second at 200, 300 and 400 °C": {"ωB97M-V": [-23.8, -17.2, -12.4], "PBE0-D3(BJ)": [-21.4, -15.3, -10.9], "r²SCAN-D4": [-20.0, -14.2, -10.0], "ωB97M(2)": [-23.6, -16.8, -12.2]}}, "O3": {"fastest_at_400_°C": "O3 → O2 + O", "log10 of a ceiling on the calculated channels' forward rate per second at 200, 300 and 400 °C": {"ωB97M-V": [0.5, 1.8, 2.7], "PBE0-D3(BJ)": [0.5, 1.8, 2.7], "r²SCAN-D4": [-1.4, 0.2, 1.4], "ωB97M(2)": [0.3, 1.6, 2.5], "CCSD(T)": [-1.6, 0.1, 1.3]}}, "H2": {"fastest_at_400_°C": "H2 → 2 H", "log10 of a ceiling on the calculated channels' forward rate per second at 200, 300 and 400 °C": {"ωB97M-V": [-39.8, -31.6, -25.8], "PBE0-D3(BJ)": [-38.0, -30.1, -24.5], "r²SCAN-D4": [-39.4, -31.3, -25.6], "ωB97M(2)": [-39.8, -31.6, -25.8], "CCSD(T)": [-40.2, -31.9, -26.1]}}}}, "simulated_growth": {"about": "Simulated every 25 °C. Growth is the metal's atoms a nm² in the last cycle, and counts from 0.15. It's unlimited, as in chemical vapour deposition, if it's over 30 or if a dose of the precursor by itself still deposits over a quarter as much after 200 to 1,900 s of it, on the shared steps, which lack any traps or routes that this cycle's add. That deposit may then still be changing, by tenfold or more. What one reactant deposits otherwise is named at about that share, and etching is a net loss of the metal. Such rates assume an endless supply of gas. Self-limited growth needn't be saturated, since the cycle may clear the residues that stop a reactant by itself. A window is where growth is self-limited, the metal's share of the deposit is within 9 at.% of the film's, the precursor doesn't go on depositing with its residues, and no foreign solid is named. One is named only if it's favoured at the end of every dose (in unlimited growth, of the precursor's), among the elements and the incomplete set of compounds, nearly all binary, that were calculated. The face also has to hold over one atom a nm² of each of its foreign elements, even if only in whole ligands, so a solid may be favoured within a window too. Of several, the one that gains most for each of its atoms is named, though another may be more stable. Where the cycles swing, and no solid passes that test in all of them, one that passes it in over half of them is named. All four functionals put every checked deposition from a halide, a carbonyl or RuO4 too far uphill, by about half of its enthalpy's mean size, so a lack of growth, or etching, may be false even where they agree.", "doubt": "The precursor's carbon has no sink in the model's main runs, so any that stays shuts the face, and limits the growth by assumption. A lack of deposition by the precursor alone, or a window's upper end, is therefore no sign that it's stable. In the other limit, if its carbon can also become graphite with no barrier, which may be too easy, the precursor alone first goes on depositing at 325 °C in rev-vdW-DF2. Only bare C atoms and chains become graphite, so any other fragments can jam the face, and delay that by over 100 K. IrO2 or IrO3 leaves as fast as its vapour pressure in the model allows at 325 to 650 °C in rev-vdW-DF2; 500 to 650 °C in r²SCAN+rVV10; 350 to 650 °C in optB88-vdW. That rate is an upper bound, and the pressure can be several powers of ten off, so any etching, onset or end of growth there is unsure. Up to 400 °C the film is etched as IrO3 in only some functionals (375 to 400 °C in rev-vdW-DF2; 400 °C in optB88-vdW; 50 to 400 °C in RPBE), so that may be their error. At 50 °C that gas's vapour pressure is about 1e-21 Pa in rev-vdW-DF2, 1e-30 Pa in r²SCAN+rVV10, 1e-22 Pa in optB88-vdW and 1e2 Pa in RPBE.", "rev-vdW-DF2": {"outcomes": {"50 °C": "no growth of Ir", "75 to 100 °C": "no growth of Ir, with solid C favoured", "125 to 175 °C": "no growth of Ir", "200 to 350 °C": "self-limited growth", "375 to 650 °C": "etching"}, "°C": [100, 150, 200, 250, 300, 350, 400], "Ir in a cycle": [0, 0, 0.71, 1.5, 1.5, 0.99, -5.5], "Ir from the precursor alone, with no sink for its carbon": [0, 0, 0, 0, 0, 0, 0], "Ir from the precursor alone, if its residues can form solids, and its carbon graphite, with no barrier": [0, 0, 0, 0, 0.0065, 4.0, 73], "C left in broken ligands by its first dose": [20, 22, 22, 21, 21, 20, 17], "at_175_°C_where_the_cycles_give_no_growth": {"left_on_each_nm2": {"CHCHCCCHCHC*": 1.9, "CCHCHCCCHCHC*": 0.71, "H*": 0.43, "CCHCHCC*": 0.18}, "most_limiting_step": "CHCHCCCHCHC* → CCHCHCC* + C2H2*, in the dose and purge of H2. Its barrier on the bare face is 1.35 eV. Made ten times faster both ways, it raises the growth a few cycles later from 0.0001 to 0.00049, the most of 1 tried that pile up no residue. Over the last 20 of 200 more cycles the mean growth is 0.00039 with that haste, and 9.7e-05 without."}}, "r²SCAN+rVV10": {"outcomes": {"50 °C": "no growth of Ir", "75 to 100 °C": "no growth of Ir, with solid C favoured", "125 to 225 °C": "no growth of Ir", "250 to 550 °C": "self-limited growth", "575 to 650 °C": "etching"}, "°C": [100, 150, 200, 250, 300, 350, 400], "Ir in a cycle": [0, 0, 0, 0.9, 1.6, 1.5, 1.4], "Ir from the precursor alone, with no sink for its carbon": [0, 0, 0, 0, 0, 0, 0], "Ir from the precursor alone, if its residues can form solids, and its carbon graphite, with no barrier": [0, 0, 0, 0, 0, 1.8, 2.1], "C left in broken ligands by its first dose": [22, 24, 23, 23, 22, 21, 20], "at_225_°C_where_the_cycles_give_no_growth": {"left_on_each_nm2": {"H*": 4.6, "CCHCHCC*": 1.9, "CHCHCCCHCHC*": 0.81, "CCHCHCCCHCHC*": 0.28}, "most_limiting_step": "CCHCHCCCHCHC* → CHCHCCCHCHC* + C*, in the dose and purge of O3. Its barrier on the bare face is 1.59 eV. Made ten times faster both ways, it raises the growth a few cycles later from 0.08 to 0.92, the most of 59 tried that pile up no residue. Over the last 20 of 200 more cycles the mean growth is 0.9 with that haste, and 0.08 without."}}, "optB88-vdW": {"outcomes": {"50 °C": "no growth of Ir", "75 to 100 °C": "no growth of Ir, with solid C favoured", "125 to 200 °C": "no growth of Ir", "225 to 375 °C": "self-limited growth", "400 to 650 °C": "etching"}, "°C": [100, 150, 200, 250, 300, 350, 400], "Ir in a cycle": [0, 0, 0.046, 1.5, 1.5, 1.3, -0.69], "Ir from the precursor alone, with no sink for its carbon": [0, 0, 0, 0, 0, 0, 0], "Ir from the precursor alone, if its residues can form solids, and its carbon graphite, with no barrier": [0, 0, 0, 0, 0.0058, 2.1, 38], "C left in broken ligands by its first dose": [18, 21, 21, 21, 21, 20, 20], "at_200_°C_where_the_cycles_give_no_growth": {"left_on_each_nm2": {"CCHCHCC*": 2.2, "CHCHCCCHCHC*": 0.56, "CCHCHCCCHCHC*": 0.35, "C*": 0.066}, "most_limiting_step": "CCHCHCCCHCHC* → CHCHCCCHCHC* + C*, in the dose and purge of O3. Its barrier on the bare face is 1.48 eV. Made ten times faster both ways, it raises the growth a few cycles later from 0.046 to 0.54, the most of 61 tried that pile up no residue. Over the last 20 of 200 more cycles the mean growth is 0.59 with that haste, and 0.046 without."}}, "RPBE": {"outcomes": {"50 to 650 °C": "etching"}, "°C": [100, 150, 200, 250, 300, 350, 400], "Ir in a cycle": [-1500, -16000000, -15000000, -14000000, -12000000, -11000000, -10000000], "Ir from the precursor alone, with no sink for its carbon": [0, 0, 0, 0, 0, 0, 0], "Ir from the precursor alone, if its residues can form solids, and its carbon graphite, with no barrier": [0, 0, 0, 0, 0, 0, 0], "C left in broken ligands by its first dose": [0, 0, 0, 0.0079, 0.014, 0.024, 0.038]}, "rev-vdW-DF2, if every adsorbate crowds every other": {"50 to 100 °C": "no growth of Ir", "125 to 200 °C": "no growth of Ir, with solid C favoured", "225 to 300 °C": "self-limited growth, with solid C favoured", "325 to 350 °C": "self-limited growth", "375 to 650 °C": "etching"}}, "one_simulated_cycle": {"about": "Cycle 3 of rev-vdW-DF2's simulation at 275 °C, on each nm². Only the largest amounts are given.", "doses": [{"dose": "Ir(MeCp)(cod)", "gases_given_off_less_taken_up": {"H2(g)": 9.8, "Ir(MeCp)(cod)(g)": -1.5}, "left_after_its_purge": {"CCHCHCCCHCHC*": 1.5, "CCHCC*": 1.1, "C*": 0.46, "CHCCHCC*": 0.35, "CCHCHC*": 0.17, "CHCHCCHCC*": 0.14}}, {"dose": "O3", "gases_given_off_less_taken_up": {"O2(g)": 24000000, "O3(g)": -16000000, "CO2(g)": 21, "H2O(g)": 4.5}, "left_after_its_purge": {"O*": 13}}, {"dose": "H2", "gases_given_off_less_taken_up": {"H2(g)": -13, "H2O(g)": 13}, "left_after_its_purge": {}}]}, "simulated_window_up_to_400_°C": {"rev-vdW-DF2": "200 to 350 °C", "r²SCAN+rVV10": "250 to 400 °C", "optB88-vdW": "225 to 375 °C", "RPBE": "none", "agreement": "The functionals disagree on whether there is one.", "rev-vdW-DF2, if every adsorbate crowds every other": "325 to 350 °C", "rev-vdW-DF2, if the steps whose tops weren't found have no barrier": "200 to 350 °C", "what the precursor's own deposition leaves of each window if its carbon can also become graphite with no barrier": {"rev-vdW-DF2": "200 to 300 °C", "r²SCAN+rVV10": "250 to 325 °C", "optB88-vdW": "225 to 300 °C"}, "caveat": "Within rev-vdW-DF2's window, a long dose of the precursor by itself favours solid C. It might go on decomposing on that solid, which the model can't show, so a real window may end far lower.", "solids_within_a_cycle": "At 275 °C rev-vdW-DF2 favours solid C after Ir(MeCp)(cod), by 0.97 eV an atom; and IrO2 after O3, by 0.45 eV an atom. The model keeps such atoms on top, for another dose to remove, so a real film may be less pure, or that solid."}}